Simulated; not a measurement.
{"formula": "Ba3CaSn2", "space_group": "Ibam", "property": "band gap", "method": {"name": "HSE06, without phonons or spin–orbit coupling, but for the values that name the coupling", "program": "dft"}, "notes": ["The change that spin–orbit coupling makes to the gap is from HSE06 made self-consistent with it.", "In our tests on 16 gaps under 4 eV, HSE06 with the coupling was 0.2 eV narrower than measured on average, and it can be 1 eV narrower in an ionic crystal."], "values": {"band_gap_eV": 0.45, "gap_type": "direct", "valence_top_at": "Γ", "conduction_bottom_at": "Γ", "least_direct_gap_eV": 0.45, "band_gap_with_spin_orbit_eV": 0.38, "least_direct_gap_with_spin_orbit_eV": 0.38}, "structure": {"cell": {"a": 7.947, "b": 17.17, "c": 7.553}, "sites": [["Ba", "4a", 0, 0, 0.25], ["Ba", "8j", 0.2141, 0.3167, 0], ["Ca", "4b", 0.5, 0, 0.25], ["Sn", "8j", 0.2264, 0.6164, 0]], "relaxed_in": "r²SCAN", "starting_structure": "a calculated one from the Alexandria database"}, "ground_state": {"method": "r²SCAN", "program": "dft", "energy_above_hull_meV_per_atom": 58, "band_gap_eV": 0.31, "band_gap_with_spin_orbit_eV": 0.24, "magnetic_order": "none"}, "notes_on_the_results": {"notes": ["The coupling changes the ground state's gap by at most a third, and on average narrows its direct gaps by under a third of the least one, so the bands are taken not to be inverted by it."], "on_the_method": {"known_error": "In our tests on 27 semiconductors to which it gave under 1 eV, HSE06 missed the measured gap by 0.2 eV on average."}}, "run_times": {"this_property": ["HSE06 single point with band energies (12 atoms, 32 k-points, bands at 2 k-points): 29 s on 32 vCPUs (AMD EPYC).", "HSE06 single point with band energies, 2 runs (12 atoms, bands at 3 k-points): 24 s (9 k-points) and 39 s (3×3×3 k-mesh) on 16 vCPUs (AMD EPYC).", "HSE06+SOC single point (12 atoms, 3×3×3 k-mesh): 1.8 min on 32 vCPUs (AMD EPYC).", "HSE06+SOC single point with band energies, 2 runs (12 atoms, 3×3×3 k-mesh, bands at 4 k-points): 3.3 to 3.5 min each on 32 vCPUs (AMD EPYC).", "Together these used 5.1 vCPU-hours."]}}